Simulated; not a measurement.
{"formula": "NbPd6Cu5", "space_group": "Cmmm", "property": "optical response and colour of a metal", "method": {"name": "r²SCAN", "program": "dft", "known_error": "In our tests on 21 metals, its reflectance near 633 nm missed the measured one by 4 percentage points in the median, but by 19 to 28 in copper, TiN and AuAl₂, and in an earlier test by 38 in VN."}, "notes": ["The spectrum is that of independent particles, without local fields or spin–orbit coupling. The free electrons' damping isn't calculated, but taken as 0.1 eV. The transitions between bands are smeared by 0.1 eV, and their lifetimes, which would smooth peaks and dips, are left out.", "A reflectance is a flat surface's at normal incidence, and the colour is that of its mirror reflection in daylight. They and ε are means over polarisations. The film is free-standing and has that mean ε, and the sunlight is AM1.5G. The sphere is far smaller than the wavelength, and a value for a range is a mean over photon energy.", "r²SCAN puts the filled d bands of Cu too high, so any transitions from them begin too low, in a true metal by some tenths of an eV.", "The lowest plasmon is taken as the first energy at which ε₁ rises through zero with an ε₂ under 2, or under 5 if that zero is sharp."], "structure": {"cell": {"a": 3.958, "b": 11.834, "c": 7.037}, "sites": [["Nb", "2a", 0, 0, 0], ["Pd", "4l", 0, 0.5, 0.251], ["Pd", "8n", 0, 0.167, 0.2528], ["Cu", "2d", 0, 0, 0.5], ["Cu", "4i", 0, 0.3307, 0], ["Cu", "4j", 0, 0.3355, 0.5]], "relaxed_in": "r²SCAN", "starting_structure": "a calculated one from the Alexandria database"}, "values": {"unscreened_plasma_energy_of_free_electrons_eV": 4.04, "least_unscreened_plasma_energy_over_polarisations_eV": 3.15, "polarisation_of_plasmon_and_onset": "along a", "lowest_plasmon_eV": null, "interband_onset_eV": null, "reflectance_percent": {"450 nm": 64, "550 nm": 66, "633 nm": 64, "650 nm": 64}, "permittivity_at_633_nm": {"ε1": -4.2, "ε2": 35}, "interband_ε2": {"0.5 eV": 45, "0.75 eV": 37, "1 eV": 36, "1.25 eV": 51, "1.5 eV": 42, "2 eV": 34, "3 eV": 14, "5 eV": 5.9}, "plasmonic_quality_−ε1/ε2_at_633_nm": 0.12, "colour_CIELAB": {"L*": 85, "a*": -2, "b*": 2, "C*": 3}, "sunlight_absorbed_by_an_opaque_piece_percent": 36, "daylight_through_a_10_nm_film_percent": 13, "width_of_hyperbolic_range_eV": 0.0, "absorption_of_a_small_sphere_in_water_um2_per_um3": {"400 to 700 nm": 12, "700 to 1350 nm": 3.2}, "mean_interband_ε2_from_800_to_2500_nm": 42}, "ground_state": {"method": "r²SCAN", "program": "dft", "energy_above_hull_meV_per_atom": 9, "magnetic_order": "none"}, "notes_on_the_results": {"notes": ["The free electrons' plasma energy is 4.04 eV (4.4 along a, 3.1 along b and 4.4 along c). The plasmon is given for light polarised along a, where the crystal conducts best. That polarisation's ε₁ first rises through zero at 0.79 eV, but with an ε₂ of 26 that is too damped to count as a plasmon. That polarisation has no plasmon up to 24 eV.", "Up to 8 eV, the mean ε₂ of the transitions between bands has a local peak of 52 at 1.3 eV. For light polarised along a, the ε₂ of the transitions between bands is already over 1 at 0.3 eV, the lowest energy that is looked at, so no onset is given.", "The absorption of a small sphere of it in water has no strong, clear peak between 0.5 and 5 eV, but rises to 90 μm² per μm³ by 5 eV. The sphere's plasmon needs ε₁ near −3.5 and a small ε₂.", "From 1.31 eV to 1.85 eV, ε₁ is negative for one polarisation and positive for another, and that is the widest of several such stretches. But to count as hyperbolic it has to be larger in size than ε₂ in both, and no such range is 0.05 eV wide. Within that stretch it comes nearest at 1.68 eV, where ε is −0.46 + 38i along a, −7.8 + 41i along b and 3.4 + 33i along c."]}, "run_times": {"this_property": ["r²SCAN single point with independent-particle optics (12 atoms, 384 k-points, 197 bands, k·p interpolation between the k-points): 4.8 min on 4 vCPUs (Intel Xeon)."]}}